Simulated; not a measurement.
{"formula": "KNd(NH2)4", "space_group": "C2/c", "property": "relaxed structure and formation energy", "method": {"name": "r²SCAN", "program": "our DFT code", "known_error": "On compounds of trivalent lanthanides with 4f in the core in our tests, it missed measured volumes by 1.5% and five formation enthalpies by 0.1 eV per atom on average. Its competing phases and elements may have used any of our builds. Put on one zero, their energies agreed within 0.13 meV per atom in nine of ten, but about one magnetic run in fifty ended in another state."}, "notes": ["A learned potential took the relaxation's first steps, and DFT finished it. No distortion of lower symmetry was looked for, except any that an order of spins or orbitals brings, so the crystal may be unstable against one.", "The hull is built from a list of measured and predicted phases of these elements, in the same method. Most of those were relaxed by a learned potential and then loosely by DFT, which in a few left the potential's cell as it was.", "The formation energy leaves out zero-point energy, which matters with so much hydrogen, and in our tests those of compounds rich in N–H bonds lay 0.06 to 0.19 eV per atom below their measured enthalpies.", "A label such as N1 counts that element's sites, in the structure's order.", "Our list of phases has no other structure of this formula, so none was compared.", "Nd is calculated as trivalent, with its 4f electrons held in the core, so their moment and levels are left out. Its PAW file is pslibrary's, regenerated with an added f projector that was set by agreement with VASP.", "Holding 4f in the core leaves false steps in formation energy from one lanthanide to the next. The energy above the hull mostly cancels these steps. A frozen 4f shell overstates the lanthanides' contraction. In our r²SCAN tests against measured cells, insulators' volumes were typically 2% too large with Pr or Nd and 1 to 2% too small with Dy to Tm, against 0.5% too large with Y, La or Lu.", "The gap in r²SCAN is usually too narrow, but the 4f levels that are left out, above all Pr's and Tb's, can really lie inside a wide gap, and make the real one narrower still."], "structure": {"cell": {"a": 7.38, "b": 16.888, "c": 6.1, "beta": 120.84}, "sites": [["K", "4e", 0, 0.1935, 0.25], ["Nd", "4e", 0, 0.4302, 0.25], ["N", "8f", 0.2195, 0.3297, 0.2071], ["N", "8f", 0.2199, 0.4521, 0.7201], ["H", "8f", 0.1334, 0.0232, 0.1971], ["H", "8f", 0.131, 0.1576, 0.7505], ["H", "8f", 0.1564, 0.3023, 0.0339], ["H", "8f", 0.223, 0.4164, 0.8573]], "relaxed_in": "r²SCAN", "before_relaxation": {"source": "a guess, made by putting other elements into another crystal's structure, and relaxing or resizing it with learned potentials", "space_group": "C2/c", "cell": {"a": 7.458, "b": 17.15, "c": 6.123, "beta": 119.84}, "sites": [["K", "4e", 0, 0.1947, 0.25], ["Nd", "4e", 0, 0.4305, 0.25], ["N", "8f", 0.2178, 0.3327, 0.2016], ["N", "8f", 0.218, 0.4527, 0.7134], ["H", "8f", 0.1368, 0.0233, 0.2032], ["H", "8f", 0.137, 0.1508, 0.7598], ["H", "8f", 0.1651, 0.3014, 0.038], ["H", "8f", 0.2169, 0.4175, 0.8489]]}}, "values": {"formation_energy_eV_per_atom": -0.575, "energy_above_hull_meV_per_atom": 0, "band_gap_eV": 3.19, "gap_is_direct": false, "least_direct_gap_eV": 3.28, "density_g_per_cm3": 2.52, "volume_Å3_per_atom": 11.66, "magnetic_order_without_4f_moments": "none", "dimensions_of_bonding": 3, "is_polar": false, "nearest_neighbours_Å": {"N–H": 1.02, "Nd–N": 2.45, "K–N": 2.89}, "neighbours": {"K": "6 N (2 at 2.89, 2 at 2.90 and 2 at 3.16 Å) [KN₆ octahedron, angles 75 to 104°]", "Nd": "6 N (2 at 2.45, 2 at 2.49 and 2 at 2.63 Å) [NdN₆ octahedron, angles 82 to 99°]", "N1": "2 H at 1.02 Å (103° apart), 1 Nd at 2.45 Å and 2 K at 2.89 and 2.90 Å", "N2": "2 H at 1.02 Å (105° apart), 2 Nd at 2.49 and 2.63 Å (Nd–N–Nd 98°) and 1 K at 3.16 Å", "H1": "1 N at 1.02 Å", "H2": "1 N at 1.02 Å, facing 1 N at 2.92 Å (N–H···N 162°, beyond van der Waals contact)", "H3": "1 N at 1.02 Å, facing 1 N at 3.06 Å (N–H···N 138°, beyond van der Waals contact)", "H4": "1 N at 1.02 Å, facing 1 N at 2.60 Å (N–H···N 178°)"}, "shortest_distances_of_other_pairs_Å": {"Nd–Nd": 3.85, "K–K": 3.88, "K–Nd": 3.97}, "lowest_mixture_of_other_formulas": [{"formula": "K(NH3)2NH2", "space_group": "C222_1", "share_of_atoms": 0.857, "formation_energy_eV_per_atom": -0.374, "structure_is_from": "the Materials Project"}, {"formula": "NdN", "space_group": "Fm-3m", "share_of_atoms": 0.143, "formation_energy_eV_per_atom": -1.59, "structure_is_from": "the Materials Project"}], "energy_above_that_mixture_meV_per_atom": -28}, "notes_on_the_results": {"notes": ["Through its 6 N, Nd shares edges with 2 Nd. That count leaves out K.", "The formation energy is relative to bcc K, double hcp Nd, N₂ molecules and H₂ molecules.", "No moments survive from a start with parallel spins.", "The band gap is indirect, from the zone-boundary point k = (0, 1, 0) to Γ. The least direct gap lies at Γ. Here k is in the reciprocal axes of the conventional cell."]}, "run_times": {"relaxation_and_ground_state": ["The learned potential PET-OMat, first guess at the structure, which DFT may not use (28 atoms): 16 s on 4 vCPUs (AMD EPYC).", "Our DFT code, r²SCAN single point, 2 runs (28 atoms): 7 s (36 k-points, spin-polarised) and 10 s (120 k-points) on 16 vCPUs (Intel Xeon).", "Our DFT code, r²SCAN relaxation (28 atoms, 36 k-points, 7 steps): 9 s on 16 vCPUs (Intel Xeon).", "Our DFT code, r²SCAN single point with band energies (28 atoms, 36 k-points, bands at 82 k-points): 13 s on 16 vCPUs (Intel Xeon).", "Our DFT code, r²SCAN single point with band energies (28 atoms, 36 k-points, bands at 10 k-points): 19 s on 4 vCPUs (Intel Xeon).", "Together these used 13 vCPU-minutes."]}}